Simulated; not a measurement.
{"formula": "NiGeTe", "space_group": "Pmn2_1", "property": "electric field gradients and quadrupole couplings", "method": {"name": "r²SCAN", "program": "our DFT code", "known_error": "In our tests on 74 crystals, 83 quadrupole couplings of various elements lay typically 10% from the measured ones, and within 25% four times in five, though small ones can be far off."}, "notes": ["The gradients are for atoms at rest. Vzz is the tensor's principal value of largest size. A coupling is the size of eQVzz/h, for the isotope's tabulated quadrupole moment Q (Stone, IAEA, INDC(NDS)-0833, 2021).", "Spin–orbit coupling is left out, which can move the gradients at and beside Te. In our tests it moved some heavy elements' by next to nothing, and Bi's in Bi₂Se₃ by over half.", "The gradient at Ni is less sure than the known error says. In our repeats of gradients over 0.3 × 10²¹ V/m² that passed our other checks, our DFT code's and VASP's sizes differed by over a quarter at 17 of 48 sites of Ni and 12 of 44 of Ir, against 4% of all others."], "caution": "Some of these results are doubtful; see the notes after them.", "values": {"sites": {"Ni": {"Vzz_1e21_V_per_m2": -1.12, "asymmetry": 0.42, "isotope": "61Ni", "quadrupole_coupling_size_MHz": 4.41, "highest_NQR_line_MHz": 2.27}, "Ge": {"Vzz_1e21_V_per_m2": 10.4, "asymmetry": 0.59, "Vzz_axis": "at 83° to its shortest bond (to Ni)", "isotope": "73Ge", "quadrupole_coupling_size_MHz": 49.4, "highest_NQR_line_MHz": 7.99}, "Te": {"Vzz_1e21_V_per_m2": 7.31, "asymmetry": 0.75}}}, "structure": {"cell": {"a": 3.73, "b": 5.052, "c": 6.086}, "sites": [["Ni", "2a", 0, 0.236, 0], ["Ge", "2a", 0, 0.0254, 0.3535], ["Te", "2a", 0, 0.4546, 0.6282]], "relaxed_in": "r²SCAN", "starting_structure": "a calculated one from the Alexandria database"}, "ground_state": {"method": "r²SCAN", "program": "our DFT code", "energy_above_hull_meV_per_atom": 61, "magnetic_order": "none"}, "notes_on_the_results": {"notes": ["By Löwdin's projections, Ge's p orbital along the axis of Vzz holds 0.76 electrons, and the two across it 0.95 each on average. These counts move charge from anions to cations, so they compare only between sites with like neighbours, and to about 0.03 electron. In our tests an imbalance of under 0.2 electron followed the gradient poorly.", "At Ni and Te, a coarser mesh of k-points may change the gradient by up to a quarter, or by 0.04 × 10²¹ V/m² where it is small.", "The remaining notes are on the crystal's structure and ground state.", "Another structure of this formula, one built by analogy in space group Pbca, lies 35 meV per atom below the crystal."]}, "run_times": {"this_property": ["Our DFT code, r²SCAN single point with electric field gradients (6 atoms, 3,360 k-points): 35 s on 16 vCPUs (AMD EPYC).", "Our DFT code, r²SCAN single point with electric field gradients (6 atoms, 1,638 k-points): 68 s on 4 vCPUs (Intel Xeon).", "Our DFT code, r²SCAN single point (6 atoms, 756 k-points): 52 s on 4 vCPUs (Intel Xeon).", "Together these used 17 vCPU-minutes."]}}